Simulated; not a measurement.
{"material": "amorphous Nb₀.₉Hf₀.₁O₂.₄₅ on Ge₇Sn", "family": "amorphous insulators on silicon, germanium and other cubic channels", "design": {"channel": "Ge7Sn", "host": "Nb", "guest": "Hf", "share": 0.1, "nitrogen": 0}, "what": "one cell of amorphous Nb₀.₉Hf₀.₁O₂.₄₅", "formula": "Hf3Nb26O71", "method": "Quenched from the melt with the learned potential PET-MAD, which also gave the vibrations, and relaxed with its cell in r²SCAN (our DFT code). The gap with vibrations is from one snapshot, so its difference from the gap at rest is noisy. A gap is at Γ. It passes over one filled level for every 20 anions, and up to as many empty ones that are spread over fewer than ten atoms. The number of empty levels that are passed over is 1 in r²SCAN, 0 in HSE06, and in dielectric-dependent PBE0 0 at rest and 1 in the snapshot. So those four gaps may not all end on the same level. With no empty level passed over in each, and the same filled ones, the gaps would be 3.45, 4.49, 5.11 and 4.89 eV. Our DFT code is version 0.2.0, and VASP is version 6.6.1, in our patched build r10. PET-MAD gives forces in two ways, as the gradient of its energy and by a quicker direct prediction, which needn't agree with it. This cell was quenched with the gradient, and the glasses in the method's own check against measurements with the direct forces. The optical permittivity is from r²SCAN in VASP.", "check_against_measurements": {"summary": "This method failed its check, against internal photoemission from one group on 12 channels and photoemission from seven groups on silicon. Between channels, a change in the insulator's conduction edge over the channel's valence edge was 0.68 eV off (root mean square), where 0.5 was allowed and predicting no change gives 0.70. A change of insulator was 0.69 eV off for electrons, against 0.64, and 0.87 for holes, against 0.92. Without silica, both were about twice as far off as predicting no change. Against internal photoemission, the conduction edges of insulators other than silica lay 0.5 eV too low on silicon, on average, and 0.5 eV too high on germanium. Barriers for holes were 0.7 eV too high on average, and Al₂O₃'s and HfO₂'s on silicon 0.9 to 2.3 eV too high. Nine of the alloy channels weren't compared, SiGe among them. The channel's gap, which the barrier for electrons subtracts, is unchecked, as are the density, the permittivity and the bonds.", "properties": {}}, "caveats": ["By our own rule, a cell is partly crystallised if its cations' strongest Bragg peak is over half a perfect crystal's. Glassy ones have 0.15 to 0.4 of it, and some lie between.", "The hybrid's gaps of these glasses can miss those of real films by about 2 eV either way. Silica's is 9.9 eV against a measured 8.9 (Afanas'ev and Stesmans, 2000)."], "quench_ps": 13.8, "partly_crystallised": false, "density_g_cm3": 4.254, "optical_permittivity_zz": 4.281, "gap_ev": {"r2scan": 3.608, "hse06": 4.491, "dielectric_dependent_pbe0": 5.109, "dielectric_dependent_pbe0_with_vibrations": 5.098}, "cations": {"Hf": {"anions_around": 6.0, "median_bond_angstrom": 2.067}, "Nb": {"anions_around": 5.231, "median_bond_angstrom": 1.922}}, "largest_force_left_ev_angstrom": 0.06, "structure_from_learned_potential": {"lattice_angstrom": [[11.768, 0.0, 0.0], [0.0, 11.768, 0.0], [0.0, 0.0, 11.768]], "sites_fractional": [["O", 0.5114, 0.169, 0.7229], ["Nb", 0.1631, 0.5586, 0.5697], ["O", 0.7776, 0.4616, 0.3209], ["O", 0.783, 0.5111, 0.9157], ["Nb", 0.032, 0.3148, 0.3065], ["O", 0.1155, 0.7975, 0.2652], ["O", 0.3789, 0.4374, 0.3214], ["Nb", 0.8609, 0.1802, 0.117], ["O", 0.3506, 0.2128, 0.2866], ["O", 0.7873, 0.6917, 0.0423], ["Nb", 0.399, 0.3059, 0.9647], ["O", 0.3836, 0.1486, 0.9197], ["O", 0.9501, 0.9789, 0.8645], ["O", 0.7924, 0.0596, 0.047], ["O", 0.4132, 0.9604, 0.7038], ["Nb", 0.6396, 0.6703, 0.0925], ["Nb", 0.0682, 0.0572, 0.9366], ["Nb", 0.2386, 0.691, 0.2803], ["O", 0.7871, 0.8451, 0.8405], ["Nb", 0.3179, 0.3315, 0.4157], ["O", 0.1619, 0.2893, 0.389], ["O", 0.9093, 0.3151, 0.4083], ["O", 0.0971, 0.3607, 0.1513], ["Hf", 0.779, 0.0307, 0.8719], ["O", 0.9905, 0.3697, 0.8626], ["O", 0.3371, 0.9922, 0.1308], ["O", 0.2159, 0.5602, 0.1967], ["O", 0.5801, 0.7684, 0.2014], ["O", 0.1624, 0.4943, 0.746], ["O", 0.4697, 0.367, 0.8431], ["O", 0.7517, 0.3795, 0.7463], ["O", 0.511, 0.2849, 0.0779], ["Nb", 0.4255, 0.9256, 0.5418], ["O", 0.4135, 0.9836, 0.3825], ["O", 0.0099, 0.4807, 0.3123], ["O", 0.0161, 0.93, 0.4371], ["O", 0.5348, 0.4234, 0.6244], ["O", 0.8836, 0.6657, 0.7725], ["O", 0.8111, 0.1994, 0.8613], ["O", 0.5967, 0.5242, 0.1366], ["Nb", 0.7355, 0.3117, 0.3646], ["Nb", 0.1692, 0.6532, 0.8297], ["Hf", 0.4989, 0.4043, 0.1991], ["O", 0.8704, 0.8215, 0.6029], ["O", 0.2868, 0.7346, 0.8958], ["O", 0.6112, 0.0329, 0.877], ["O", 0.5843, 0.3288, 0.3229], ["O", 0.0554, 0.7545, 0.8442], ["Nb", 0.8967, 0.5315, 0.4138], ["Nb", 0.7579, 0.6614, 0.8725], ["O", 0.2676, 0.4402, 0.5296], ["O", 0.3612, 0.4327, 0.0857], ["O", 0.5622, 0.0237, 0.5437], ["O", 0.2853, 0.7657, 0.1257], ["O", 0.0114, 0.5337, 0.542], ["O", 0.8898, 0.6826, 0.3905], ["O", 0.7635, 0.2063, 0.251], ["Nb", 0.9258, 0.8247, 0.7486], ["Nb", 0.6795, 0.4828, 0.6563], ["O", 0.6616, 0.6133, 0.7426], ["O", 0.4119, 0.2553, 0.5196], ["O", 0.8918, 0.9035, 0.2657], ["Hf", 0.8482, 0.8516, 0.4285], ["O", 0.0611, 0.31, 0.6401], ["O", 0.2686, 0.8902, 0.531], ["O", 0.8216, 0.3214, 0.0523], ["O", 0.6863, 0.8081, 0.4082], ["Nb", 0.551, 0.7334, 0.3654], ["O", 0.9952, 0.1709, 0.0193], ["O", 0.1577, 0.1054, 0.5658], ["O", 0.1925, 0.6385, 0.4308], ["O", 0.7059, 0.2436, 0.5127], ["O", 0.0596, 0.9783, 0.1034], ["O", 0.4868, 0.788, 0.5203], ["Nb", 0.7042, 0.0882, 0.5615], ["O", 0.194, 0.6837, 0.6661], ["O", 0.5769, 0.5903, 0.3801], ["Nb", 0.3252, 0.0564, 0.2729], ["O", 0.4415, 0.9077, 0.9382], ["Nb", 0.1298, 0.3235, 0.7662], ["O", 0.291, 0.2915, 0.7225], ["O", 0.1199, 0.1632, 0.8331], ["O", 0.5958, 0.6899, 0.9454], ["O", 0.2354, 0.3419, 0.9491], ["O", 0.0563, 0.9107, 0.687], ["Nb", 0.125, 0.9634, 0.5538], ["Nb", 0.0435, 0.9387, 0.2527], ["Nb", 0.44, 0.2975, 0.6775], ["Nb", 0.4638, 0.0353, 0.8373], ["O", 0.1382, 0.5577, 0.9664], ["Nb", 0.1946, 0.4527, 0.0705], ["O", 0.7919, 0.0158, 0.4601], ["O", 0.9807, 0.1763, 0.237], ["O", 0.1997, 0.957, 0.936], ["O", 0.7675, 0.0475, 0.6981], ["O", 0.1769, 0.032, 0.3145], ["Nb", 0.3058, 0.8638, 0.0078], ["O", 0.7766, 0.5043, 0.5366], ["Nb", 0.8403, 0.3519, 0.8896], ["O", 0.3825, 0.7302, 0.3242]]}, "structure_after_r2scan": {"lattice_angstrom": [[12.281, -0.128, -0.089], [-0.128, 11.332, 0.213], [-0.089, 0.213, 11.47]], "sites_fractional": [["O", 0.5153, 0.1739, 0.7282], ["Nb", 0.1514, 0.5388, 0.5851], ["O", 0.7902, 0.4692, 0.2886], ["O", 0.7813, 0.4972, 0.9089], ["Nb", 0.035, 0.3152, 0.3111], ["O", 0.1297, 0.8051, 0.2907], ["O", 0.3938, 0.4487, 0.3321], ["Nb", 0.8722, 0.1698, 0.1246], ["O", 0.3582, 0.2318, 0.2796], ["O", 0.7692, 0.6702, 0.0453], ["Nb", 0.3791, 0.3003, 0.9529], ["O", 0.3762, 0.1355, 0.9092], ["O", 0.9388, 0.9718, 0.8655], ["O", 0.7994, 0.047, 0.0562], ["O", 0.4364, 0.9506, 0.7116], ["Nb", 0.6244, 0.6471, 0.0852], ["Nb", 0.0609, 0.0469, 0.9341], ["Nb", 0.2433, 0.6859, 0.293], ["O", 0.7812, 0.836, 0.8412], ["Nb", 0.3168, 0.3504, 0.4308], ["O", 0.1679, 0.3127, 0.3903], ["O", 0.9151, 0.3211, 0.4083], ["O", 0.0935, 0.3493, 0.1504], ["Hf", 0.7719, 0.0207, 0.88], ["O", 0.9955, 0.3716, 0.8422], ["O", 0.3243, 0.0064, 0.1274], ["O", 0.2198, 0.5502, 0.2047], ["O", 0.5732, 0.7461, 0.1976], ["O", 0.1836, 0.4999, 0.7633], ["O", 0.4588, 0.3791, 0.8421], ["O", 0.7605, 0.3746, 0.7327], ["O", 0.482, 0.2591, 0.0696], ["Nb", 0.4288, 0.9337, 0.5434], ["O", 0.4118, 0.9878, 0.3741], ["O", 0.0121, 0.4867, 0.2977], ["O", 0.0134, 0.9417, 0.442], ["O", 0.5394, 0.4149, 0.6179], ["O", 0.8852, 0.6635, 0.779], ["O", 0.8191, 0.1916, 0.8595], ["O", 0.5734, 0.4979, 0.1293], ["Nb", 0.7425, 0.3265, 0.3554], ["Nb", 0.1628, 0.6639, 0.8324], ["Hf", 0.478, 0.37, 0.2022], ["O", 0.8682, 0.8307, 0.6015], ["O", 0.2795, 0.7467, 0.8898], ["O", 0.6132, 0.0348, 0.9027], ["O", 0.5963, 0.3221, 0.3132], ["O", 0.0513, 0.7625, 0.8544], ["Nb", 0.905, 0.5374, 0.4009], ["Nb", 0.752, 0.655, 0.8684], ["O", 0.2921, 0.4497, 0.5519], ["O", 0.3486, 0.4203, 0.0817], ["O", 0.5582, 0.0378, 0.5327], ["O", 0.2694, 0.7666, 0.1273], ["O", 0.0053, 0.5423, 0.5344], ["O", 0.8876, 0.6944, 0.3823], ["O", 0.7784, 0.2095, 0.2527], ["Nb", 0.9246, 0.8258, 0.751], ["Nb", 0.6866, 0.4697, 0.6315], ["O", 0.6801, 0.6017, 0.7198], ["O", 0.3965, 0.2428, 0.5257], ["O", 0.9038, 0.9131, 0.2604], ["Hf", 0.8446, 0.8643, 0.4233], ["O", 0.1032, 0.3628, 0.6237], ["O", 0.2743, 0.9202, 0.5449], ["O", 0.8465, 0.3166, 0.051], ["O", 0.6862, 0.8167, 0.3997], ["Nb", 0.5546, 0.7327, 0.3711], ["O", 0.0, 0.1618, 0.0196], ["O", 0.1377, 0.1265, 0.5705], ["O", 0.1972, 0.6167, 0.4377], ["O", 0.7096, 0.2591, 0.516], ["O", 0.0738, 0.9707, 0.1036], ["O", 0.4855, 0.7925, 0.5197], ["Nb", 0.6983, 0.0964, 0.5592], ["O", 0.1575, 0.686, 0.6606], ["O", 0.5863, 0.5911, 0.4158], ["Nb", 0.3222, 0.0699, 0.2722], ["O", 0.4381, 0.9004, 0.9547], ["Nb", 0.1426, 0.3215, 0.7719], ["O", 0.2933, 0.2823, 0.7399], ["O", 0.104, 0.1608, 0.8189], ["O", 0.5952, 0.6726, 0.9273], ["O", 0.2192, 0.3357, 0.9446], ["O", 0.0538, 0.9163, 0.6874], ["Nb", 0.1255, 0.9766, 0.5555], ["Nb", 0.0523, 0.9449, 0.2616], ["Nb", 0.4382, 0.3003, 0.68], ["Nb", 0.4736, 0.0295, 0.8479], ["O", 0.1328, 0.5612, 0.9731], ["Nb", 0.1913, 0.4507, 0.0761], ["O", 0.7866, 0.0287, 0.4583], ["O", 0.9885, 0.1618, 0.2494], ["O", 0.1964, 0.9646, 0.9245], ["O", 0.7474, 0.0449, 0.7031], ["O", 0.1826, 0.0452, 0.3266], ["Nb", 0.297, 0.874, 0.0116], ["O", 0.7802, 0.4863, 0.505], ["Nb", 0.8533, 0.3482, 0.8808], ["O", 0.3842, 0.7228, 0.328]]}, "run_times": ["r²SCAN and HSE06 on the channel's crystal in our DFT code (8 atoms): 55 s on 16 vCPUs (Intel Xeon).", "melt and quench of the insulator on the channel with PET-MAD, 10 runs (235 atoms): 581 to 1,154 s each on 16 vCPUs (AMD EPYC, Intel Xeon).", "r²SCAN relaxation of the stack in our DFT code, 10 runs (235 atoms): 431 to 1,075 s each on 16 vCPUs (AMD EPYC, Intel Xeon).", "melt, quench and vibrations of the glass with PET-MAD, on its energy's gradient, 6 runs (100 atoms): 2,597 to 3,628 s each on 4 vCPUs (AMD EPYC, Intel Xeon).", "r²SCAN relaxation of the glass in our DFT code, 6 runs (100 atoms): 145 to 1,783 s each on 16 vCPUs (AMD EPYC, Intel Xeon).", "levels of the glass in our DFT code, once with HSE06 and twice with dielectric-dependent PBE0, 6 runs (100 atoms): 257 to 800 s each on 16 vCPUs (AMD EPYC, Intel Xeon)."]}